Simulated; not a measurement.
{"formula": "PbCuAsO4", "space_group": "P-1", "property": "lattice thermal conductivity", "of": {"temperature_K": 600}, "method": {"name": "the phonons' Boltzmann equation with three-phonon, four-phonon and isotope scattering, and wave-like tunnelling between branches, on forces from r²SCAN", "program": "The DFT code, phono3py 4.13 and FourPhonon 1.3, with our own scripts for the force constants", "known_error": "In our test of r²SCAN near 300 K on 7 crystals with such strongly damped phonons, it was typically a factor of 1.4 from the measured value, and mostly too low."}, "notes": ["The crystal is taken as perfectly ordered, and any mixing of its elements on one kind of site, as in a solid solution, would usually lower the conductivity, and greatly if their masses differ widely.", "The conductivity is a mean over directions, for the perfect lattice as it is at 0 K, whether or not that survives to this temperature.", "The force constants were fitted to the forces in 142 randomly displaced supercells, with Born charges found by perturbation theory with r²SCAN.", "The strongest bonds set the cubic forces' share, which says little of a loosely held atom.", "The carriers' medians are weighted by the heat that each mode carries, and that of the free path needn't be the product of the other two. These medians follow whichever modes still carry the heat, so more scattering can raise them.", "Branches are counted from the lowest at each wavevector.", "The phonons' mesh has 567 wavevectors, and a listed mode's share of the heat is that of all its equivalent wavevectors together. The modes nearest Γ also stand for the longer waves that the mesh misses, so their shares, and those of the lowest frequencies, depend on the mesh. The four-phonon rates are sampled at random, so the lifetime and share of a mode that is scattered mostly that way can be far off.", "Tunnelling between branches is in the conductivity, and is left out of the shares of the heat and of the medians.", "Wavevectors q are in the reciprocal axes of the conventional cell.", "The vibrations are calculated without spin–orbit coupling, which can shift them with such heavy atoms.", "The remaining notes are on the crystal's structure and ground state.", "r²SCAN binds monovalent Cu in oxides too weakly against divalent Cu and the metal, by about 0.1 eV for each Cu atom in our test against measurement. So it makes Cu₂O unstable against CuO and Cu, though the real one is stable.", "r²SCAN puts Cu's and Ag's filled d levels too high, so such a compound's gap is typically 0.8 to 1.5 eV too narrow, and can close.", "With spin–orbit coupling a gap in r²SCAN is usually too narrow, so it needn't be nearer the real one than the gap without."], "caution": "Some of these results are doubtful; see the notes after them.", "values": {"conductivity_W_per_m_K": 0.98, "conductivity_by_axis_W_per_m_K": {"a": 1.1, "b": 0.86, "c": 1.0}, "principal_conductivities_W_per_m_K": [0.72, 0.81, 1.4], "isotopically_pure_conductivity_W_per_m_K": 0.98, "conductivity_in_100_nm_grains_W_per_m_K": 0.86, "conductivity_by_axis_within_one_100_nm_grain_W_per_m_K": {"a": 0.95, "b": 0.78, "c": 0.91}, "frequency_below_which_heat_is_carried_in_100_nm_grains_cm-1": {"50%": 35, "90%": 236}, "percent_of_heat_by_the_lowest_three_branches_in_100_nm_grains": 70, "lattice_thermal_diffusivity_mm2_per_s": 0.39, "isochoric_heat_capacity_MJ_per_m3_K": 2.49, "heat_carriers": {"median_free_path_nm": 9.6, "median_speed_km_per_s": 1.7, "median_lifetime_ps": 5.0, "percent_of_heat_capacity_that_carries_half_the_heat": 0.61}, "frequency_below_which_heat_is_carried_cm-1": {"50%": 31, "90%": 202}, "percent_of_heat_by_frequency_cm-1": {"0 to 50": 73, "50 to 100": 11, "100 to 150": 3, "150 to 200": 3, "200 to 250": 2, "250 to 300": 1, "300 to 350": 2, "350 to 400": 1, "over 400": 4}, "percent_of_heat_by_branch": {"1": 27, "2": 23, "3": 25, "4": 2, "5": 2, "6": 1, "7 to 42": 21}, "modes_that_carry_the_most_heat": [{"branch": 3, "at": "q = (1/9, 0, 0)", "equivalent_wavevectors": 2, "frequency_cm-1": 26, "speed_km_per_s": 3.3, "lifetime_ps": 16, "percent_of_heat": 3.7}, {"branch": 1, "at": "q = (0, 1/9, 0)", "equivalent_wavevectors": 2, "frequency_cm-1": 11, "speed_km_per_s": 2.5, "lifetime_ps": 32, "percent_of_heat": 3.4}, {"branch": 3, "at": "q = (0, 0, 1/7)", "equivalent_wavevectors": 2, "frequency_cm-1": 21, "speed_km_per_s": 3.8, "lifetime_ps": 14, "percent_of_heat": 3.1}, {"branch": 3, "at": "q = (0, 1/9, 0)", "equivalent_wavevectors": 2, "frequency_cm-1": 21, "speed_km_per_s": 3.4, "lifetime_ps": 15, "percent_of_heat": 2.9}, {"branch": 1, "at": "q = (1/9, 0, 0)", "equivalent_wavevectors": 2, "frequency_cm-1": 12, "speed_km_per_s": 2.1, "lifetime_ps": 21, "percent_of_heat": 2.0}, {"branch": 3, "at": "q = (1/9, 0, 1/7)", "equivalent_wavevectors": 2, "frequency_cm-1": 35, "speed_km_per_s": 3.6, "lifetime_ps": 7.2, "percent_of_heat": 1.8}, {"branch": 2, "at": "q = (0, 0, 1/7)", "equivalent_wavevectors": 2, "frequency_cm-1": 11, "speed_km_per_s": 1.8, "lifetime_ps": 35, "percent_of_heat": 1.7}, {"branch": 1, "at": "q = (0, 1/9, 1/7)", "equivalent_wavevectors": 2, "frequency_cm-1": 9, "speed_km_per_s": 2.1, "lifetime_ps": 22, "percent_of_heat": 1.6}], "heat_capacity_weighted_anharmonic_linewidth_percent_of_frequency": 6.4, "that_linewidth_without_four_phonon_scattering_percent": 4.0, "cubic_forces_at_classical_thermal_displacements_percent_of_harmonic": 24, "four_phonon_percent_of_heat_carrying_phonons_scattering": 24, "tunnelling_percent_of_conductivity": 30}, "structure": {"cell": {"a": 4.865, "b": 5.847, "c": 7.996, "alpha": 78.23, "beta": 74.97, "gamma": 84.06}, "sites": [["Pb", "2i", 0.0645, 0.2917, 0.3203], ["Cu", "2i", 0.377, 0.809, 0.9945], ["As", "2i", 0.4231, 0.2007, 0.6853], ["O", "2i", 0.2249, 0.3727, 0.5604], ["O", "2i", 0.2354, 0.9664, 0.8088], ["O", "2i", 0.2702, 0.9059, 0.4368], ["O", "2i", 0.4907, 0.3672, 0.8213]], "relaxed_in": "r²SCAN", "starting_structure": "a calculated one from the Materials Project"}, "ground_state": {"method": "r²SCAN", "program": "dft", "energy_above_hull_meV_per_atom": 5, "magnetic_order": "none"}, "notes_on_the_results": {"notes": ["The direction of the lowest principal value lies 37° from the normal to b and c.", "The conductivity would be 25% higher without four-phonon scattering, and unchanged in the relaxation-time approximation.", "Our own correction for the longest sound waves, which phono3py's mesh samples poorly, gives 11% of the conductivity.", "The grains' walls are taken to scatter every phonon. The conductivity in grains includes 0.29 W/(m K) of tunnelling, which was calculated again with the walls' scattering added to the modes' widths. The values by axis within one grain include tunnelling.", "Tunnelling isn't calculated again for the mean values without four-phonon scattering and with one isotope of each element, but is held at 0.29 W/(m K).", "By the fitted force constants, the lowest optical mode at Γ is 51 cm⁻¹, moving the atoms mostly along a, with 85% of its kinetic energy on Pb; and the lowest mode of the waves that double the cell, at q = (0, 0, 1/2), is 17 cm⁻¹, moving the atoms mostly along b, with 69% of its kinetic energy on Pb, 16% on As and 14% on O. Under 40 cm⁻¹ the fit can be off by tens of cm⁻¹, and can hide a weak instability. A mode can be low because its atoms are heavy, so these shares needn't show which atom is held most loosely.", "At 600 K its phonons are strongly damped. Heat then also shifts their frequencies, which is left out, and can change the value by a third or more.", "A separate calculation of its harmonic spectrum, by frozen waves, found no imaginary mode at its own wavevectors."]}, "run_times": {"this_property": ["Drawing of randomly displaced supercells: 2 s on 4 vCPUs (AMD EPYC).", "r²SCAN single point, 66 runs: from 15 s (42 atoms, 4 k-points) to 28 s (70 atoms, 3 k-points) on 4 vCPUs (AMD EPYC), summing to 25 min.", "r²SCAN single point, 80 runs: from 8 s (42 atoms, 12 k-points) to 26 s (70 atoms, 2×2×2 k-mesh) on 16 vCPUs (AMD EPYC), summing to 18 min.", "r²SCAN DFPT permittivity and Born charges with their ground state (14 atoms, 72 k-points, further k-points of its own for the field's response): 4 s on one H100 GPU.", "phono3py and FourPhonon, phonon Boltzmann transport with three-phonon scattering and randomly sampled four-phonon processes, after a fit of force constants to given forces (14 atoms, 567 three-phonon q-points): 8.5 min on 16 vCPUs (AMD EPYC).", "Together these used 8.7 vCPU-hours and 4 s of an H100."]}}